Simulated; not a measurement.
{"formula": "CrO3", "space_group": "Ama2", "property": "point defect", "of": {"defect": "interstitial Li"}, "method": {"name": "r²SCAN+rVV10 supercell at one k-point, searched from several starting structures in PBEsol, corrected for its size, and set against HSE06's band edges", "program": "VASP 6.6.1, with our DFT code for the band edges and the permittivity, and pydefect 0.10.1 for the correction"}, "notes": ["Charges from +1 to −1 were calculated, in a supercell of 64 atoms whose images lie 10.0 Å apart. There, at one mean-value k-point, away from Γ, VASP relaxed nine defect structures with PBEsol, and then, with r²SCAN+rVV10, the best at each charge that the defect held. A relaxation stops, often at its first step in the second functional, once it is predicted to gain under 4 meV more in the first or 8 meV in the second, and that gain is counted. One that runs out of steps may have up to 50 meV left. The size correction (after Kumagai and Oba) uses a static permittivity of 3.9 to 11.0 by axis.", "By these energies the crystal can't form from O₂ at 1000 K and 1 bar (−1.10 eV for O), so, of the growths that its competing phases allow, the one that needs the least of that gas is taken, whether or not it is the best. These energies put the crystal 28 meV per atom above its competing phases of other formulas, which is within the functional's error, so it is taken as level with them, which narrows the chemical potentials' range or fixes them. From its element at 0 K, whatever else that would form, it costs 4.48 eV less.", "Only its likeliest places were calculated, so a lower one may have been missed. Only the nearest neighbours are listed, so longer bonds may be left out. In such a compound of Cr, HSE06's gap may be too wide as well as too narrow, and the levels' depths err with it. The edges' error also passes into the formation energies of charged states, and of those with a shallow or localised carrier.", "The remaining notes are on the crystal's structure and ground state.", "The gap in r²SCAN+rVV10 is typically 20 to 30% too narrow, by our tests."], "caution": "Some of these results are doubtful; see the notes after them.", "values": {"host_band_gap_eV": 3.41, "stable_charges": [1, 0], "further_charges_may_be_stable": true, "transition_levels": [{"charges": "+1/0", "above_valence_band_eV": 2.36, "below_conduction_band_eV": 1.05, "kind": "electron localised at the defect"}], "formation_energy_with_fermi_level_at_valence_band_top_eV": {"+1": -1.31, "0": 1.05}, "formation_energy_with_fermi_level_in_mid_gap_eV": 0.39, "growth_for_these_energies": {"chemical_potentials_from_elements_at_0_K_eV": {"Li": -4.48}, "in_equilibrium_with": ["the phases into which the crystal would decompose, in its place", "solid Cr₅O₁₂ from the Materials Project", "solid LiCr₃O₈ from the Materials Project"]}, "unpaired_electrons": {"+1": 0, "0": 1}, "capture_of_a_carrier": {"charge_before": 0, "captures": "hole", "zero_phonon_line_eV": 2.36, "relaxation_energy_eV": 0.51, "mean_phonon_energy_meV": 91, "huang_rhys_factor": null, "classical_barrier_to_nonradiative_capture_eV": 1.68, "emission_peak_if_radiative_eV": 1.85, "emission_width_at_300_K_eV": 0.52}}, "structure": {"cell": {"a": 5.684, "b": 8.253, "c": 4.683}, "sites": [["Cr", "4b", 0.25, 0.1033, 0], ["O", "4a", 0, 0, 0.1158], ["O", "4b", 0.25, 0.1192, 0.6679], ["O", "4b", 0.25, 0.2778, 0.1313]], "relaxed_in": "r²SCAN+rVV10", "starting_structure": "a calculated one from the Materials Project"}, "ground_state": {"method": "r²SCAN+rVV10", "program": "our DFT code", "energy_above_hull_meV_per_atom": 43, "magnetic_order": "none"}, "notes_on_the_results": {"notes": ["Aligned by the mean electrostatic potential, HSE06's valence-band top lies 0.73 eV below r²SCAN+rVV10's, and its conduction-band bottom 0.46 eV above r²SCAN+rVV10's, whose gap is 2.22 eV with the supercell's settings. Unless it is said below, a deep level stays put while those edges move, so its depth changes by that edge's shift.", "At the level (+1/0) the electron is localised on a single Cr (one with 4 O neighbours). Its energy is taken from the orbital that it fills, in the distorted cell with that orbital empty, since r²SCAN would spread it out, and moves with the conduction-band bottom from r²SCAN to HSE06. It isn't known whether the defect can turn negative, since no starting structure put a second electron into the first one's distortion.", "At a charge of +1, it has 4 O at 1.93 to 1.98 Å. At a charge of 0 the defect has the localised electron. 59% of its orbital is on one Cr. The Cr's 4 bonds to O, of 1.56 to 1.77 Å, lengthen by between 0.01 and 0.07 Å.", "At a charge of 0 the defect can capture a hole from the valence-band top, which frees 2.36 eV. The atoms then move, by 2.4 amu^½ Å in mass-weighted distance, and give 0.51 eV to phonons, so the emission peaks at 1.85 eV. Of that relaxation, 0.17 eV is the correction for the cell's size, mostly for the ions' polarisation beyond it. The motion and its forces are only those within the cell. By the forces that set off that motion, the phonons' mean energy is 91 meV, and so the Huang–Rhys factor is 5.6. That makes the band 0.51 eV wide at half its height in the cold, and 0.52 eV at 300 K. The two states' parabolas cross 1.7 eV up, which is the classical barrier to capture without light. Any error in HSE06's gap passes into these energies. Stiff modes rule the phonons' mean energy, and far softer ones the atoms' motion, so that Huang–Rhys factor can't be trusted. The hole is taken from its band's edge, though by this method it first traps itself in this crystal, by perhaps 0.24 eV, which would lower the zero-phonon line by as much. In our tests in GaN, this method's emission peaks were 0.15 to 0.9 eV too low.", "By this method an electron also traps itself in the perfect crystal, by perhaps 0.25 eV, so no more than the rest of its depth binds it to the defect.", "With the Fermi level less than 1.31 eV above the valence-band top its energy is below zero, so it would form until it had pushed the Fermi level back."], "on_the_method": {"known_error": "This sort of defect wasn't checked systematically, but donors' levels deeper than 0.1 eV were 0.4 eV from measured ones on average, and anion vacancies' 0.6 eV; formation energies were 0.5 eV off for Schottky and Frenkel pairs, nearly all in halides, and a like calculation of neutral oxygen vacancies was 0.8 eV off."}}, "run_times": {"this_property": ["Our DFT code, r²SCAN single point, 2 runs (8 atoms): 6 s (90 k-points) and 12 s (384 k-points) on 4 vCPUs (AMD EPYC).", "Our DFT code, r²SCAN single point with band energies, 3 runs (8 atoms, 90 k-points): from 8 s (bands at 34 k-points) to 14 s (bands at 103 k-points) on 4 vCPUs (AMD EPYC), summing to 33 s.", "Our DFT code, HSE06 single point with band energies (8 atoms, 90 k-points, bands at 2 k-points): 33 s on 16 vCPUs (AMD EPYC).", "Our DFT code, r²SCAN single point with band energies (8 atoms, 180 k-points, bands at 4 k-points): 7 s on 4 vCPUs (AMD EPYC).", "Our DFT code, r²SCAN DFPT Γ-point phonons, permittivity and Born charges with their ground state (8 atoms, 144 k-points, further k-points of its own for the field's response): 13 s on 16 vCPUs (AMD EPYC).", "pydefect, finite-size charge corrections, 16 runs: 2 to 4 s each on 4 vCPUs (AMD EPYC), summing to 46 s.", "Its runs, timed or not, include those on the perfect crystal, and any on an element, but not those behind its hull of competing phases."]}}